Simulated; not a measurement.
{"formula": "ZrI2", "space_group": "P2_1/m", "property": "point defect", "of": {"defect": "interstitial H"}, "method": {"name": "r²SCAN+rVV10 supercell at one k-point, searched from several starting structures in PBEsol, corrected for its size, and set against HSE06's band edges", "program": "VASP 6.6.1, with our DFT code for the band edges and the permittivity, our DFT code for the search for higher spins, and pydefect 0.10.1 for the correction"}, "notes": ["Charges from +1 to −1 were calculated, in a supercell of 48 atoms whose images lie 10.2 Å apart. There, at one mean-value k-point, away from Γ, VASP relaxed 16 defect structures with PBEsol, and then, with r²SCAN+rVV10, the best at each charge that the defect held. A relaxation stops, often at its first step in the second functional, once it is predicted to gain under 4 meV more in the first or 8 meV in the second, and that gain is counted. One that runs out of steps may have up to 50 meV left. The size correction (after Kumagai and Oba) uses a static permittivity taken as 5 to 25 by axis. In our DFT code's perturbation theory with r²SCAN a polar vibration is too near zero in frequency to fix the permittivity, and that vibration is taken as real and very soft. That functional gives this crystal a direct gap of only 0.40 eV, so the permittivity is a rough one, from a coarse k-mesh that avoids the points of high symmetry.", "H₂ and I₂ are taken as no richer than at 1000 K and 1 bar, and all else is at 0 K. Steam and hydrogen's other gaseous compounds are counted only as solids at 0 K, so in a crystal that hydrogen reduces easily the true formation energy is higher.", "Only its likeliest places were calculated, so a lower one may have been missed. Only the nearest neighbours are listed, so longer bonds may be left out."], "caution": "Some of these results are doubtful; see the notes after them.", "structure": {"cell": {"a": 6.863, "b": 3.75, "c": 15.07, "beta": 95.69}, "sites": [["Zr", "2e", 0.1866, 0.25, 0.497], ["Zr", "2e", 0.6877, 0.25, 0.0034], ["I", "2e", 0.1032, 0.25, 0.1092], ["I", "2e", 0.3877, 0.25, 0.8533], ["I", "2e", 0.5547, 0.25, 0.3908], ["I", "2e", 0.9494, 0.25, 0.6466]], "relaxed_in": "r²SCAN+rVV10", "starting_structure": "a measured one from the Crystallography Open Database"}, "values": {"host_band_gap_eV": 0.65, "stable_charges": null, "transition_levels": [{"charges": "+1/0", "above_valence_band_eV": null, "below_conduction_band_eV": null}], "formation_energy_with_fermi_level_at_valence_band_top_eV": {"+1": null, "0": 0.56}, "formation_energy_with_fermi_level_in_mid_gap_eV": 0.56, "growth_for_these_energies": {"favours_the_defect": "most", "chemical_potentials_from_elements_at_0_K_eV": {"H": -0.72}, "in_equilibrium_with": ["solid ZrI₃ from the Materials Project", "solid ZrH₂ from the Materials Project"]}, "unpaired_electrons": {"+1": 0, "0": 1}}, "ground_state": {"method": "r²SCAN+rVV10", "program": "our DFT code", "energy_above_hull_meV_per_atom": 0, "magnetic_order": "none"}, "notes_on_the_results": {"notes": ["Aligned by the mean electrostatic potential, HSE06's valence-band top lies 0.23 eV below r²SCAN+rVV10's, and its conduction-band bottom 0.14 eV above r²SCAN+rVV10's, whose gap is 0.28 eV with the supercell's settings. These values leave out spin–orbit coupling, which hardly changes the ground state's gap. Unless it is said below, a deep level stays put while those edges move, so its depth changes by that edge's shift.", "It isn't known whether the defect can turn negative.", "At a charge of +1, it has 3 Zr at 1.91 to 2.07 Å. At a charge of 0, with one unpaired electron and 90% of the atoms' spin on seven Zr, it has 3 Zr at 1.88 to 2.08 Å.", "Where a closed shell's last filled and first empty orbitals lay close in energy and were at least partly localised, our DFT code relaxed it in r²SCAN+rVV10 both without spin and as a triplet. For the charge of +1, where they lay 0.37 eV apart, the triplet lies 0.32 eV higher than the closed shell. For the charge of −1, where they lay 0.03 eV apart, the triplet puts an electron into the conduction band, and so isn't counted as a state of the defect; its total energy is 0.13 eV lower than the closed shell's. With the true, wider gap the defect might hold such a triplet, so the spin at −1 is unsure in r²SCAN+rVV10. No state with opposed spins and no net moment was sought.", "For the charge of −1 the higher spin is passed over only for how its spread carriers are counted. With the true, wider gap the defect might hold them otherwise than in r²SCAN+rVV10, and that spin might then be the lower. So the energy at a charge of −1 turns on that, and isn't settled.", "The following capture's numbers are only for information, and aren't settled, since the energy of one of its two charges isn't. At a charge of +1 the defect can capture an electron from the conduction-band bottom, which frees 0.35 eV. The atoms then move, and give 0.07 eV to phonons, so the emission peaks at 0.28 eV. They relax too little within the cell for the phonons' energy to be told from noise, but by a classical estimate the band is 0.14 eV wide at half its height at 300 K. As it came, that energy is 29 meV, for a Huang–Rhys factor of 2.4, which is only for information. The two states' parabolas cross 0.30 eV up, which is the classical barrier to capture without light. Any error in HSE06's gap passes into these energies. The atoms' path between the two charges isn't known, so the phonons' energy, the Huang–Rhys factor and the barrier can't be trusted. With so little relaxation the barrier can't be told from noise either. In our tests in GaN, this method's emission peaks were 0.15 to 0.9 eV too low.", "This method gives each carrier all of its band edge's move from r²SCAN to HSE06, or none of it, though a carrier may really take a part. Carriers that several atoms near the defect share are given none, which may leave the calculated state too low at a charge of +1. So the energy at a charge of +1 turns on that, and isn't settled. That leaves the list of stable charges and the level (+1/0) unsettled.", "These numbers aren't settled, and are only for information. The charges that came out stable are +1 and 0. With the Fermi level at the valence-band top, the formation energy came out at 0.26 eV at a charge of +1 and 1.41 eV at −1. Counted from the valence-band top, the runs put the level (+1/0) at 0.30 eV.", "The remaining notes are on the crystal's structure and ground state.", "In r²SCAN+rVV10, a gap as narrow as this crystal's is often half the real one, or less."], "on_the_method": {"known_error": "This sort of defect wasn't checked systematically, but donors' levels deeper than 0.1 eV were 0.4 eV from measured ones on average, and anion vacancies' 0.6 eV; formation energies were 0.5 eV off for Schottky and Frenkel pairs, nearly all in halides, and a like calculation of neutral oxygen vacancies was 0.8 eV off."}}, "run_times": {"this_property": ["Our DFT code, r²SCAN single point, 2 runs (12 atoms): 16 s (24 k-points) and 30 s (100 k-points) on 4 vCPUs (AMD EPYC).", "Our DFT code, r²SCAN single point with band energies (12 atoms, 60 k-points, bands at 126 k-points): 21 s on 16 vCPUs (AMD EPYC).", "Our DFT code, r²SCAN single point with band energies, 2 runs (12 atoms, 60 k-points): 29 s (bands at 24 k-points) and 29 s (bands at 15 k-points) on 4 vCPUs (AMD EPYC).", "Our DFT code, HSE06 single point with band energies, 3 runs (12 atoms, 40 k-points): from 3.2 min (bands at 9 k-points) to 3.4 min (bands at 8 k-points) on 32 vCPUs (AMD EPYC), summing to 9.8 min.", "Our DFT code, r²SCAN single point with band energies (12 atoms, 70 k-points, bands at 4 k-points): 17 s on 4 vCPUs (AMD EPYC).", "Our DFT code, r²SCAN DFPT permittivity and Born charges with their ground state (12 atoms, 24 k-points): 4.2 min on 16 vCPUs (AMD EPYC).", "Our DFT code, r²SCAN DFPT Γ-point phonons with their ground state (12 atoms, 24 k-points): 13 min on 16 vCPUs (AMD EPYC).", "pydefect, finite-size charge corrections, 19 runs: 2 to 4 s each on 4 vCPUs, summing to 43 s.", "Our DFT code, r²SCAN+rVV10 relaxation of a supercell's atoms, to compare its spins, 4 runs (49 atoms, 1 k-point): from 83 s (3 steps) to 12 min (spin-polarised, 6 steps) on 4 vCPUs (Intel Xeon), summing to 29 min.", "Its runs, timed or not, include those on the perfect crystal, and any on an element, but not those behind its hull of competing phases."]}}